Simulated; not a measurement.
{"formula": "Pt7Ga2Sn", "space_group": "I4/mmm", "property": "Mössbauer parameters", "of": {"nucleus": "119Sn"}, "method": {"name": "r²SCAN", "program": "dft", "known_error": "In our tests its isomer shifts missed 27 measured ones by 0.12 mm/s on average, and its splittings were typically a quarter off, and too large for tin(II)."}, "notes": ["The parameters are for atoms at rest. Velocities are for the γ ray of 23.87 keV. The splitting has the sign of eQVzz, for the excited level's tabulated quadrupole moment Q of −132 mb (Stone, IAEA, INDC(NDS)-0833, 2021).", "The isomer shift is against CaSnO₃ or SnO₂, from the density at the nucleus by a straight line that is fitted to the measured shifts of 27 sites. How well it ranks similar crystals hasn't been tested.", "Spin–orbit coupling is left out, which can move the gradients at and beside Pt and Sn. In our tests it moved some heavy elements' by next to nothing, and Bi's in Bi₂Se₃ by over half."], "structure": {"cell": {"a": 4.062, "c": 19.839}, "sites": [["Pt", "2a", 0, 0, 0], ["Pt", "4d", 0, 0.5, 0.25], ["Pt", "8g", 0, 0.5, 0.0996], ["Ga", "4e", 0, 0, 0.1757], ["Sn", "2b", 0, 0, 0.5]], "relaxed_in": "r²SCAN", "starting_structure": "a calculated one from the Alexandria database"}, "values": {"sites": {"Sn": {"isomer_shift_mm_per_s": 1.24, "quadrupole_splitting_mm_per_s": 0.15, "Vzz_1e21_V_per_m2": -1.77, "asymmetry": 0, "Vzz_axis": "along c"}}}, "ground_state": {"method": "r²SCAN", "program": "dft", "energy_above_hull_meV_per_atom": 42, "magnetic_order": "none"}, "notes_on_the_results": {"notes": ["At Sn, a coarser mesh of k-points changes the quadrupole splitting by 0.01 mm/s.", "By Löwdin's projections, Sn's valence shell holds 1.40 s and 2.59 p electrons, of which the p orbital along the axis of Vzz holds 0.89 electrons, and the two across it 0.85 each on average. These counts move charge from anions to cations, so they compare only between sites with like neighbours, and to about 0.03 electron. In our tests an imbalance of under 0.2 electron followed the gradient poorly. In a few test crystals an s electron was worth about +3.6 mm/s of shift, and a p electron −0.4."]}, "run_times": {"this_property": ["r²SCAN single point with electric field gradients (10 atoms, 2,352 k-points): 15 s on 16 vCPUs (AMD EPYC).", "r²SCAN single point with electric field gradients (10 atoms, 1,152 k-points): 35 s on 4 vCPUs (AMD EPYC).", "r²SCAN single point (10 atoms, 576 k-points): 25 s on 4 vCPUs (AMD EPYC).", "Together these used 8.0 vCPU-minutes."]}}